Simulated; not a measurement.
{"formula": "CaCoF6", "space_group": "R-3", "property": "electronic permittivity and Born charges", "method": {"name": "HSE06 perturbation theory, with the ions held, on the structure from r²SCAN+U (U = 2.3 eV on Co), in its magnetic order", "program": "dft", "known_error": "In our tests of HSE06 on 15 magnetic insulators, beside four in which it gave no value or didn't finish, the electronic permittivity was typically 6% from the measured one, and no crystal's mean error was much over 10%, except in two compounds of Eu, whose values were 20 and 51% too high."}, "notes": ["The indices and the reflectance, at normal incidence, hold well below the gap and above the vibrations, and the polarisability is by Clausius and Mossotti's relation. A single permittivity is a mean over directions, and the single index and the reflectance follow from the mean electronic permittivity. The principal indices are listed lowest first, and the birefringence is their spread.", "Tensors have x along a and y in the plane of a and b, and a Born tensor is that of the atom at its site's listed position, with a row for each direction of the field.", "The structure's stability wasn't tested in HSE06.", "The remaining notes are on the crystal's structure and ground state.", "In our tests on five chlorides and bromides, the gap in r²SCAN with a U was up to 1.5 eV too narrow. We have tested no fluoride, whose gap may be several eV too narrow.", "r²SCAN+U can choose the wrong magnetic order, or give one to a crystal that really has none."], "caution": "The crystal's structure or ground state is in some doubt; see the notes after the results.", "values": {"electronic_permittivity": 2.48, "refractive_index": 1.58, "principal_refractive_indices": [1.572, 1.572, 1.584], "birefringence": 0.012, "reflectance_below_the_gap": 0.05, "electronic_polarisability_Å3_per_formula_unit": 8.28, "electronic_permittivity_tensor": [[2.47, 0, 0], [0, 2.47, 0], [0, 0, 2.51]], "born_charges_e": [{"site": "Ca", "mean": 2.7, "tensor": [[2.6, -0.44, 0], [0.44, 2.6, 0], [0, 0, 2.9]]}, {"site": "Co", "mean": 3.16, "tensor": [[3.13, 0.15, 0], [-0.15, 3.13, 0], [0, 0, 3.22]]}, {"site": "F", "mean": -0.98, "tensor": [[-0.59, 0.31, 0.25], [0.22, -1.32, -0.7], [0.16, -0.7, -1.02]]}]}, "structure": {"cell": {"a": 5.105, "c": 13.934}, "sites": [["Ca", "3a", 0, 0, 0], ["Co", "3b", 0, 0, 0.5], ["F", "18f", -0.0097, 0.2807, 0.5737]], "relaxed_in": "r²SCAN+U (U = 2.3 eV on Co)", "starting_structure": "a calculated one from the Materials Project"}, "ground_state": {"method": "r²SCAN+U", "program": "dft", "energy_above_hull_meV_per_atom": 0, "magnetic_order": "ferromagnetic", "kind_of_order_is_decided_in_this_method": false}, "notes_on_the_results": {"notes": ["The remaining notes are on the crystal's structure and ground state.", "The magnetic order is undecided, since the lowest states are too close to rank with confidence.", "The gap depends on the order: in r²SCAN+U and on the same k-points, another state, with opposed spins and no net moment, has a gap that is 0.14 eV wider."]}, "run_times": {"this_property": ["HSE06 single point (8 atoms, 50 k-points, spin-polarised): 48 s on 16 vCPUs (Intel Xeon).", "HSE06 DFPT permittivity and Born charges with their ground state (8 atoms, 50 k-points, further k-points of its own for the field's response, spin-polarised): 69 s on 16 vCPUs (AMD EPYC).", "Together these used 31 vCPU-minutes."]}}